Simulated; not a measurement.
{"formula": "Nb12ZnSn3", "space_group": "Pmmm", "property": "electric field gradients and quadrupole couplings", "method": {"name": "r²SCAN", "program": "dft", "known_error": "In our tests on 74 crystals, 83 quadrupole couplings of various elements lay typically 10% from the measured ones, and within 25% four times in five, though small ones can be far off."}, "notes": ["The gradients are for atoms at rest. Vzz is the tensor's principal value of largest size. A coupling is the size of eQVzz/h, for the isotope's tabulated quadrupole moment Q (Stone, IAEA, INDC(NDS)-0833, 2021). A site's number counts its element's sites in the structure's order.", "Spin–orbit coupling is left out, which can move the gradients at and beside Sn. In our tests it moved some heavy elements' by next to nothing, and Bi's in Bi₂Se₃ by over half."], "caution": "Some of these results are doubtful; see the notes after them.", "structure": {"cell": {"a": 5.272, "b": 5.259, "c": 10.544}, "sites": [["Nb", "2i", 0.2589, 0, 0], ["Nb", "2j", 0.2441, 0, 0.5], ["Nb", "2r", 0, 0.5, 0.1194], ["Nb", "2r", 0, 0.5, 0.3721], ["Nb", "4v", 0.5, 0.2518, 0.2432], ["Zn", "1f", 0.5, 0.5, 0], ["Sn", "1h", 0.5, 0.5, 0.5], ["Sn", "2q", 0, 0, 0.2498]], "relaxed_in": "r²SCAN", "starting_structure": "a calculated one from the Alexandria database"}, "values": {"sites": {"Nb1": {"Vzz_1e21_V_per_m2": 8.37, "asymmetry": 0.09, "Vzz_axis": "along a (towards a neighbouring Nb)", "isotope": "93Nb", "quadrupole_coupling_size_MHz": 64.8, "highest_NQR_line_MHz": 10.8}, "Nb2": {"Vzz_1e21_V_per_m2": 7.21, "asymmetry": 0.23, "Vzz_axis": "along a (towards a neighbouring Nb)", "isotope": "93Nb", "quadrupole_coupling_size_MHz": 55.8, "highest_NQR_line_MHz": 9.26}, "Nb3": {"Vzz_1e21_V_per_m2": 12.7, "asymmetry": 0.06, "Vzz_axis": "along c (towards a neighbouring Nb)", "isotope": "93Nb", "quadrupole_coupling_size_MHz": 98.1, "highest_NQR_line_MHz": 16.3}, "Nb4": {"Vzz_1e21_V_per_m2": 3.03, "asymmetry": 0.18, "Vzz_axis": "along c (towards a neighbouring Nb)", "isotope": "93Nb", "quadrupole_coupling_size_MHz": 23.4, "highest_NQR_line_MHz": 3.89}, "Nb5": {"Vzz_1e21_V_per_m2": 7.88, "asymmetry": 0.06, "Vzz_axis": "towards a neighbouring Nb", "isotope": "93Nb", "quadrupole_coupling_size_MHz": 61.0, "highest_NQR_line_MHz": 10.2}, "Zn": {"Vzz_1e21_V_per_m2": -0.17, "asymmetry": 0.57, "isotope": "67Zn", "quadrupole_coupling_size_MHz": 0.499, "highest_NQR_line_MHz": 0.142}, "Sn1": {"Vzz_1e21_V_per_m2": 2.68, "asymmetry": 0.09}, "Sn2": {"Vzz_1e21_V_per_m2": -0.29, "asymmetry": 0.89}}}, "ground_state": {"method": "r²SCAN", "program": "dft", "energy_above_hull_meV_per_atom": 35, "magnetic_order": "none"}, "notes_on_the_results": {"notes": ["By Löwdin's projections, Nb1's d orbitals hold 4.43 electrons, and dxy + dx²−y² − (dxz + dyz)/2 − dz² is −0.07, with z along the axis of Vzz; Nb3's d orbitals hold 4.45 electrons, and dxy + dx²−y² − (dxz + dyz)/2 − dz² is −0.16, with z along the axis of Vzz; Nb5's d orbitals hold 4.41 electrons, and dxy + dx²−y² − (dxz + dyz)/2 − dz² is −0.09, with z along the axis of Vzz. These counts move charge from anions to cations, so they compare only between sites with like neighbours, and to about 0.03 electron. A positive imbalance makes Vzz more positive, but uneven p orbitals, which aren't counted, often outweigh it.", "At Zn, Sn1 and Sn2, a coarser mesh of k-points may change the gradient by up to a quarter, or by 0.04 × 10²¹ V/m² where it is small.", "Where the asymmetry is near 1, Vzz's sign and axis say little."]}, "run_times": {"this_property": ["r²SCAN single point with electric field gradients, 2 runs (16 atoms): 15 s (648 k-points) and 21 s (294 k-points) on 16 vCPUs.", "r²SCAN single point (16 atoms, 294 k-points): 17 s on 16 vCPUs (AMD EPYC).", "Together these used 14 vCPU-minutes."]}}